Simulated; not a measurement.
{"formula": "Eu2YbNbO6", "space_group": "P2_1/c", "property": "Bader charges", "method": {"name": "r²SCAN, with Bader's analysis of the density", "program": "our DFT code", "known_error": "In our tests on over 100 crystals, our DFT code's and VASP's mean charges of an element differed by 0.01 e in the median, and by about 0.3 e at most, in perchlorates, where our DFT code's match a calculation with all the electrons."}, "notes": ["A Bader charge is not an oxidation state: in a salt it's usually smaller, and in an alloy it also counts how the atoms share the space.", "Our own script averages the atoms' charges, and gives any maximum of the density on a bond between two like atoms of a non-metal or metalloid to those atoms.", "The values leave out spin–orbit coupling.", "The remaining notes are on the crystal's structure and ground state.", "r²SCAN can make the volume of a compound of divalent Eu 5% too small. r²SCAN binds trivalent Yb too weakly, by about 0.6 eV for each Yb atom beyond its usual error, and divalent YbCl₂ by 0.4, in our tests against measurement. It also puts Yb's filled 4f levels too high, which narrows the gap of a compound of divalent Yb or closes it.", "r²SCAN puts europium's filled 4f states too high, so the real gap may be much wider than r²SCAN's.", "r²SCAN can choose the wrong magnetic order, or give one to a crystal that really has none."], "caution": "The crystal's structure or ground state is in some doubt; see the notes after the results.", "values": {"mean_charges_e": {"Eu": 1.73, "Yb": 1.91, "Nb": 2.81, "O": -1.36}, "mean_basin_volumes_Å3": {"Eu": 17.0, "Yb": 12.5, "Nb": 9.0, "O": 13.6}}, "structure": {"cell": {"a": 5.708, "b": 5.885, "c": 9.944, "beta": 124.91}, "sites": [["Eu", "4e", 0.2629, 0.0522, 0.7482], ["Yb", "2a", 0, 0, 0], ["Nb", "2d", 0.5, 0, 0.5], ["O", "4e", 0.1648, 0.0351, 0.2659], ["O", "4e", 0.2692, 0.6899, 0.0507], ["O", "4e", 0.3717, 0.2199, 0.0572]], "relaxed_in": "r²SCAN", "starting_structure": "a guess, made by putting other elements into another crystal's structure, and relaxing or resizing it with learned potentials"}, "ground_state": {"method": "r²SCAN", "program": "our DFT code", "energy_above_hull_meV_per_atom": 0, "magnetic_order": "ferrimagnetic", "kind_of_order_is_decided_in_this_method": false}, "notes_on_the_results": {"notes": ["The remaining notes are on the crystal's structure and ground state.", "The magnetic order is undecided, since the lowest states are too close to rank with confidence."]}, "run_times": {"this_property": ["Our DFT code, r²SCAN single point with Bader charges, with its SCF unconverged (20 atoms, 336 k-points, spin-polarised): 16 min on 16 vCPUs (Intel Xeon).", "Our DFT code, r²SCAN single point with Bader charges (20 atoms, 336 k-points, spin-polarised): 22 min on 32 vCPUs (Intel Xeon).", "Together these used 16 vCPU-hours."]}}